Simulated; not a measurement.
{"step": "Ru(EtCp)2* → Ru(cyclo[C(CHCH3)CHCHCHCH])(EtCp)* + H*", "covered_by": "CO*, 6 in the cell, or 3.8 a nm²", "abbreviations": {"EtCp": "ethylcyclopentadienyl, C7H9"}, "face": "Ru(0001)", "about": "Part of a network of reactions for the thermal atomic layer deposition of Ru on itself. The slab was cut from the crystal at rev-vdW-DF2's lattice (a = 2.711, c = 4.276 Å), and is 6.4 Å thick, with its lowest 50% of atoms held. In rev-vdW-DF2's tests of this slab with Cl, CO and an adatom, a finer k-mesh than the energies' moved an energy of adsorption by up to 0.01 eV (0.5%), a wider cell (where the site was the same) by 0.01 eV (0.6%), and more held layers by 0.07 eV (3.3%), where the percentages are of those energies' mean size.", "method": "Plane-wave PAW DFT in our DFT code. rev-vdW-DF2 made the structures and vibrations, from starts that learned potentials proposed, and r²SCAN+rVV10, optB88-vdW and RPBE are single points on those structures. optB88-vdW is close kin to rev-vdW-DF2, so their agreement shows little. RPBE has no dispersion, so it binds large fragments too weakly, to the slab and to each other. A star marks what is adsorbed. Energies are electronic, with no zero-point energy unless they say so. PET-MAD ran with D3 dispersion. The slab is Ru100, with its lowest 50 atoms held, in a cell of 1.59 nm² by 27.5 Å, with a dipole correction. Its k-mesh is 2×2 shifted for structures and 3×3 shifted for energies, which are extrapolated from a Gaussian smearing of 0.2 eV. Each energy had a search for lower electronic states. rev-vdW-DF2's also tested for a magnet, and the other methods have spin only where it found one. In a bond or a structure the slab's atoms are marked (s) and the layer's (l), and z is from the slab's highest atom under the layer alone. Atoms count as bonded within 1.22 times the sum of their covalent radii plus 0.1 Å, and hollows of different stacking aren't told apart. Wavenumbers are with the slab held still, so by the reduced mass the stretch of a bond to one of its atoms is too low, by up to about half where that atom is much the lighter. The layer is held still too, so the stretch of a heavy atom's bond to one of its light atoms can be several times too low. The layer's copies are spectators, and whatever the equation names is added to them. Every structure has that same count, which stay whole on the slab but are arranged anew, and its energy is taken against the layer alone, as its own search arranged it, which needn't be the lowest way. What is added can squeeze the spectators into the rest of a small cell, which can cost more than on a wide face at this coverage. Only a metal atom that is added, bare or in a complex, may bond to spectators, and not if one of its ligands is their like. Any other bond to one counts as another species, and so as another step. Whether such a layer would form, or last at a process's temperature, isn't tested here. Each reactant and product is at its lowest found, in a cell of its own with the whole layer. But Ru(EtCp)2* was sought by landing the free molecule, so a lower form may lie behind a barrier. A path may pass through such a form, and the values still count from the given one.", "the_layer_alone_in_rev-vdW-DF2": {"copies_by_their_bonds": {"C to 1 Ru": 6}}, "search": "The learned potential PET-MAD began 18 scans and 40 guesses with the bonds half made, tried tops in 64 further arrangements of the spectators, and refined the lowest. DFT tried 3 of its lowest paths, and a lower one may exist. Moves between sites, of the spectators too, are taken to be faster than the step.", "known_errors": ["Against 15 barriers of small molecules on Ru, Rh, Ir and NiAl, derived from measurements (three are those of functionals that match molecular beams, one of them RPBE), the mean absolute error was 0.41 eV (46% of the mean size) in rev-vdW-DF2, 0.50 (55%) in r²SCAN+rVV10, 0.35 (39%) in optB88-vdW and 0.16 (18%) in RPBE. On average rev-vdW-DF2 put the 7 from the gas 0.56 eV (77%) too low, the 5 splittings on the surface 0.29 eV (31%) too low and the 3 recombinations 0.28 eV (22%) too high. In rev-vdW-DF2, 29 differences between them of over 0.2 eV (0.87 on average) were 58% off, and 86% had the right sign. So rev-vdW-DF2 missed our pass mark (0.2 eV and 25%, with differences under 50% off and 85% right in sign). RPBE met it. Trends between faces are barely tested. No measured case had a halogen, a precursor or a large ligand, or was on Mo or a silicide.", "In all 26 whole reactions that were checked against tabulated enthalpies (of metal halides, carbonyls and RuO₄), all four methods put the way from the gaseous precursor to the film too far uphill, by a mean 1.6 to 1.9 eV a molecule (47% to 57% of the mean size). Their spread doesn't show this error, and how it's shared among the steps is unknown.", "That check is of clean faces. Among spectators only two values were checked, water's binding among O on Ru and CO's barrier to burning among O on Rh (with 0.44 of a layer, against the measured 0.5), and the mean absolute error was 0.18 eV (20% of the mean size) in rev-vdW-DF2, 0.33 (37%) in r²SCAN+rVV10, 0.18 (21%) in optB88-vdW and 0.27 (30%) in RPBE. These are too few for a pass.", "A lower arrangement may exist. A fragment that is no step's reactant has seldom had such a start.", "Of 161 random states and tops on covered faces, a search twice as long from another seed found one lower by over 0.1 eV for 29 (18%), by 1.12 eV at most, and only a higher one for 25. It found one for 1 of the 2 that had none.", "In 14 random cases with no spin in the narrower cells, VASP's r²SCAN+rVV10 gave the saddles' heights over their two ends within 0.008 eV of this program's on average (1.0% of their mean size), and 0.04 eV at worst."], "outcome": "The top is a saddle that was converged on DFT's forces, with a negative curvature along its mode. DFT relaxations from its two sides gave the structures before and after it. Those could stop at 0.05 eV/Å, so either may be a shelf and no true minimum.", "top_above_the_reactants_eV": {"covered": {"rev-vdW-DF2": 0.44, "r²SCAN+rVV10": 0.35, "optB88-vdW": 0.52, "RPBE": 0.79, "range": "0.44 eV, 84% of their mean size (0.17 eV without RPBE)"}, "clean": {"rev-vdW-DF2": 0.39, "r²SCAN+rVV10": 0.37, "optB88-vdW": 0.52, "RPBE": 0.7}}, "top_above_the_free_molecule_eV": {"covered": {"rev-vdW-DF2": -1.35, "r²SCAN+rVV10": -1.76, "optB88-vdW": -1.3, "RPBE": 1.36, "range": "3.12 eV, 216% of their mean size (0.46 eV without RPBE)", "signs": "differ, but only by RPBE's"}, "clean": {"rev-vdW-DF2": -1.06, "r²SCAN+rVV10": -1.46, "optB88-vdW": -0.93, "RPBE": 1.27}}, "rise_of_the_top_from_the_clean_face_eV": {"rev-vdW-DF2": -0.29, "r²SCAN+rVV10": -0.3, "optB88-vdW": -0.36, "RPBE": 0.09, "range": "0.45 eV, 173% of their mean size (0.07 eV without RPBE)", "signs": "differ, but only by RPBE's"}, "rates": {"about": "By transition-state theory, at kT/h over the highest in free energy of the top and the two sides, with no tunnelling, diffusion or count of equivalent paths. Where two fragments meet, a constant is per site, and is to be multiplied by both coverages. The adsorbate's atoms vibrate harmonically on a rigid slab, with imaginary modes and those under 50 cm⁻¹ raised to that, which understates the entropy of what is loosely bound. They leave out the layer's own vibrations and the entropy of its arrangements. The products apart have no energy here, so no rise to them is counted.", "°C": [200, 300, 400], "forward": {"rev-vdW-DF2_zero_point_change_to_the_top_eV": -0.16, "rev-vdW-DF2_prefactor_over_the_top_at_300_°C_per_s": "3.8e+12", "log10_rate_constant_per_s": {"rev-vdW-DF2": [9.5, 10.1, 10.5], "r²SCAN+rVV10": [10.4, 10.9, 11.2], "optB88-vdW": [8.7, 9.4, 10.0], "RPBE": [5.7, 7.0, 7.9], "range": [4.7, 3.9, 3.3], "range_without_RPBE": [1.7, 1.5, 1.2]}}, "from_the_gas": {"about": "Of an ideal gas that is trapped at every collision, and then either leaves or takes this step, on 15 sites a nm². It assumes a free way to where the path begins, which may be a ready hole in the layer, so the real chance may be orders of magnitude lower.", "collisions_per_site_and_s_at_10_Pa": [4800.0, 4300.0, 4000.0], "log10_chance_per_collision_if_the_way_in_is_free": {"rev-vdW-DF2": [0.0, 0.0, 0.0], "r²SCAN+rVV10": [0.0, 0.0, 0.0], "optB88-vdW": [0.0, 0.0, 0.0], "RPBE": [-18.5, -16.1, -14.4], "range": [18.5, 16.1, 14.4], "range_without_RPBE": [0.0, 0.0, 0.0]}}}, "in_rev-vdW-DF2": {"apart": {"Ru(EtCp)2*": "C to 1 Ru (×3)", "H*": "H to 3 Ru"}, "along_the_path": {"before": {"eV_against_the_top_on_the_structures_mesh": -0.35, "parting_C6–H8_Å": 1.14, "bonded": "C to 1 Ru (×4)"}, "top": {"eV_against_the_top_on_the_structures_mesh": 0.0, "parting_C6–H8_Å": 1.46, "bonded": "C to 1 Ru (×5); H to 1 Ru"}, "after": {"eV_against_the_top_on_the_structures_mesh": -0.56, "parting_C6–H8_Å": 2.35, "bonded": "C to 1 Ru (×5); H to 3 Ru"}}, "at_the_top": {"bonds_to_the_slab_Å": {"C6–Ru(s)": [2.36], "H8–Ru(s)": [1.71], "C10–Ru(s)": [2.3], "C12–Ru(s)": [2.49], "C14–Ru(s)": [2.5], "C16–Ru(s)": [2.31]}, "own_bonds_Å": {"C2–C6": 1.52, "Ru1–C9": 2.28, "C6–C9": 1.48, "Ru1–C10": 2.23, "C9–C10": 1.47, "Ru1–C12": 2.19, "C10–C12": 1.47, "Ru1–C14": 2.19, "C12–C14": 1.47, "Ru1–C16": 2.24, "C9–C16": 1.47, "C14–C16": 1.47, "C18–C22": 1.53, "Ru1–C25": 2.18, "C22–C25": 1.5, "Ru1–C26": 2.16, "C25–C26": 1.44, "Ru1–C28": 2.17, "C26–C28": 1.44, "Ru1–C30": 2.19, "C28–C30": 1.43, "Ru1–C32": 2.18, "C25–C32": 1.44, "C30–C32": 1.43}, "bader_charge_e": 0.1, "bader_charges_e": {"Ru1": 0.63, "C2": 0.03, "C6": -0.08, "C9": -0.11, "C10": -0.22, "C12": -0.19, "C14": -0.19, "C16": -0.21, "C18": 0.04, "C22": 0.07, "C25": -0.08, "C26": -0.1, "C28": -0.1, "C30": -0.09, "C32": -0.1}, "work_function_eV": {"the_layer_alone": 5.92, "with_it": 4.49}, "wavenumbers_cm-1": "858i 31 41 44 60 77 89 95 99 147 160 173 184 221 224 257 272 306 350 360 385 397 415 434 442 460 478 522 557 581 591 618 625 700 721 746 753 766 799 819 823 831 850 863 889 891 937 949 952 967 1000 1010 1011 1031 1033 1041 1044 1057 1108 1141 1184 1191 1217 1235 1248 1268 1278 1300 1318 1346 1347 1363 1368 1373 1384 1413 1418 1424 1441 1449 1455 1744 2900 2911 2929 2953 2967 2969 2997 3017 3027 3093 3102 3125 3131 3131 3138 3146 3151", "to_the_nearest_spectators_Å": ["H8–C(l) 2.39", "H11–C(l) 2.42", "H13–C(l) 2.53"], "structure_Å": "Ru1 0.00 0.00 4.01; C2 -1.13 -3.47 2.95; H3 -1.16 -3.20 4.02; H4 -1.08 -4.56 2.87; H5 -2.08 -3.15 2.49; C6 0.08 -2.82 2.29; H7 1.01 -3.11 2.81; H8 0.52 -3.81 1.31; C9 0.05 -1.35 2.17; C10 -1.15 -0.50 2.17; H11 -2.15 -0.84 2.43; C12 -0.73 0.91 2.16; H13 -1.39 1.75 2.34; C14 0.74 0.94 2.17; H15 1.36 1.82 2.35; C16 1.21 -0.45 2.18; H17 2.23 -0.76 2.44; C18 -3.35 1.55 4.95; H19 -4.44 1.56 5.01; H20 -2.98 2.51 5.34; H21 -3.07 1.49 3.89; C22 -2.78 0.37 5.74; H23 -3.20 -0.57 5.34; H24 -3.12 0.43 6.79; C25 -1.29 0.26 5.74; C26 -0.33 1.34 5.67; H27 -0.57 2.39 5.53; C28 0.99 0.79 5.77; H29 1.92 1.35 5.74; C30 0.86 -0.64 5.91; H31 1.69 -1.34 6.00; C32 -0.53 -0.96 5.89; H33 -0.96 -1.95 5.99; Ru(s) -0.03 -2.97 -0.07; Ru(s) -1.40 -0.62 -0.12; Ru(s) -0.01 1.71 -0.09; Ru(s) 1.36 -0.62 -0.12; C(l) 1.68 -5.84 1.82; C(l) -4.49 -0.74 1.83; C(l) -1.33 4.23 1.88"}}, "notes": ["In RPBE the reactant lies above the free molecule at this structure, so barriers and rates from that state mean little there."], "doubts": ["The barrier to getting through the layer from the gas has no estimate here, and may be what limits this step."], "run_times": ["a search for a fragment's layers with the learned potential PET-MAD (162 atoms): 6,387 s on 16 vCPUs (Intel Xeon).", "anneals by molecular dynamics, and relaxations with a learned potential, and not DFT (112 atoms): 91 s on one shared H100.", "relaxations with a learned potential, and not DFT (112 atoms): 1 s on one shared H100.", "rev-vdW-DF2 relaxation of a slab in our DFT code, 4 runs (112 atoms): 231 to 380 s each on 16 vCPUs (AMD EPYC, Intel Xeon).", "rev-vdW-DF2 single point on a slab in our DFT code, with a search for lower electronic states, 4 runs (112 to 145 atoms): 101 to 1,570 s each on 16 vCPUs (AMD EPYC, Intel Xeon).", "a search for a fragment's poses with the learned potential PET-MAD (133 atoms): 593 s on 16 vCPUs (AMD EPYC).", "a search for a step's saddles with the learned potential PET-MAD, 2 runs (133 to 145 atoms): 1,042 to 1,702 s each on 16 vCPUs (AMD EPYC).", "a search for a fragment's poses among spectators with the learned potential PET-MAD (145 atoms): 878 s on 16 vCPUs (Intel Xeon).", "rev-vdW-DF2 search for a saddle and its ends in our DFT code, with the learned potential PET-MAD choosing the steps (145 atoms): 8,956 s on 16 vCPUs (Intel Xeon).", "r²SCAN+rVV10 single point on a slab in our DFT code, with a search for lower electronic states, 2 runs (112 to 145 atoms): 564 to 815 s each on 16 vCPUs (AMD EPYC, Intel Xeon).", "optB88-vdW single point on a slab in our DFT code, with a search for lower electronic states, 2 runs (112 to 145 atoms): 130 to 188 s each on 16 vCPUs (AMD EPYC, Intel Xeon).", "RPBE single point on a slab in our DFT code, with a search for lower electronic states, 2 runs (112 to 145 atoms): 74 to 148 s each on 16 vCPUs (AMD EPYC).", "rev-vdW-DF2 force constants of an adsorbate by finite differences in our DFT code, 6 runs (145 atoms): 1,405 to 2,980 s each on 16 vCPUs (AMD EPYC, Intel Xeon)."]}